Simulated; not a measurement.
{"formula": "Ag3BrF5", "space_group": "C2/m", "property": "magnetic ground state among collinear orders", "method": {"name": "r²SCAN", "program": "dft", "known_error": "On oxides and halides that come out as metals without a U in our tests, it told rightly whether a magnet has a net moment or is an antiferromagnet in 25 of 44, and gave moments to 32 of 38 that have no magnetic order. Its competing phases and elements may have used any of our builds. Put on one zero, their energies agreed within 0.13 meV per atom in nine of ten, but about one magnetic run in fifty ended in another state."}, "notes": ["The moments are spins alone, and a site's is that within a sphere whose radius is about 0.4 of its atom's shortest bond.", "A label such as Ag1 counts that element's sites, in the structure's order.", "Without a U, r²SCAN can turn an insulating oxide or halide with moments into a metal.", "r²SCAN can give a metal moments that are too large, or that the real one lacks, and can choose the wrong order."], "caution": "Some of these results are doubtful; see the notes after them.", "values": {"magnetic_order": "antiferromagnetic", "kind_of_order_is_decided_in_this_method": true, "net_moment_μB_per_formula_unit": 0.0, "site_moments_μB": {"Ag1": [0.34, -0.34], "Ag2": [0.06, -0.06], "Ag3": [0.44, -0.44], "Ag4": [0.26, -0.26], "Br": [0.11, -0.11], "F2": [0.14, -0.14], "F3": [0.11, -0.11], "F4": [0.04, -0.04]}, "list_of_orders": [{"order": "spins opposed in none of the Ag4–Ag4 pairs at 3.47 Å, none of the Ag3–Ag3 pairs at 3.76 Å, all of the Ag3–Ag4 pairs at 3.80 Å, none of the Ag1–Ag4 pairs at 3.87 Å, all of the Ag1–Ag3 pairs at 3.96 Å and all at 4.14 Å", "energy_meV_per_magnetic_atom": -9.1}, {"order": "the ground state's order (spins opposed in none of the Ag4–Ag4 pairs at 3.47 Å, none of the Ag3–Ag3 pairs at 3.76 Å, none of the Ag3–Ag4 pairs at 3.80 Å, none of the Ag1–Ag4 pairs at 3.87 Å, all of the Ag1–Ag3 pairs at 3.96 Å and none at 4.14 Å)", "energy_meV_per_magnetic_atom": -8.8}, {"order": "spins opposed in all of the Ag4–Ag4 pairs at 3.47 Å, all of the Ag3–Ag3 pairs at 3.76 Å, all of the Ag3–Ag4 pairs at 3.80 Å, none of the Ag1–Ag4 pairs at 3.87 Å, half of the Ag1–Ag3 pairs at 3.96 Å and none at 4.14 Å", "energy_meV_per_magnetic_atom": -4.5}, {"order": "parallel spins", "energy_meV_per_magnetic_atom": 0}]}, "structure": {"cell": {"a": 10.504, "b": 6.968, "c": 8.716, "beta": 111.25}, "sites": [["Ag", "2a", 0, 0, 0], ["Ag", "2c", 0, 0, 0.5], ["Ag", "4i", 0.3253, 0, 0.8371], ["Ag", "4i", 0.3748, 0, 0.3032], ["Br", "4i", 0.1399, 0, 0.3124], ["F", "4g", 0, 0.2981, 0], ["F", "4i", 0.2401, 0, 0.0103], ["F", "4i", 0.4127, 0, 0.6583], ["F", "8j", 0.1378, 0.2036, 0.6892]], "relaxed_in": "r²SCAN", "starting_structure": "a calculated one from the Alexandria database"}, "ground_state": {"method": "r²SCAN", "program": "dft", "energy_above_hull_meV_per_atom": 50}, "notes_on_the_results": {"notes": ["By their coarse meshes of k-points, the list's energies can be several meV off.", "Spins are parallel out to 3.90 Å, and opposed in all of the Ag1–Ag3 pairs at 3.95 Å and in all of the Ag3–Ag4 pairs at 4.02 Å. The spins form alternating (010) layers, 3.5 Å apart.", "This is the lowest state found from 13 collinear starts. The list's distances and energies, per magnetic atom, are from rougher runs with fewer k-points, on the structure relaxed from parallel spins. With the two compared states relaxed and with the full k-points, this state lies 10.1 meV per magnetic atom below parallel spins. The order that is lowest in the list ends 0.6 meV per magnetic atom above this one. The list leaves out further states, from −2.3 up. The atoms that count as magnetic here are 5/6 of the Ag."]}}